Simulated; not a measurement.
{"formula": "CoRh4ZnGa2", "space_group": "P4/mmm", "property": "relaxed structure and formation energy", "method": {"name": "r²SCAN", "program": "dft", "known_error": "On magnetic metals in our tests, it missed measured formation enthalpies by 0.08 eV per atom and volumes by 2% on average. Its competing phases and elements may have used any of our builds. Put on one zero, their energies agreed within 0.13 meV per atom in nine of ten, but about one magnetic run in fifty ended in another state."}, "notes": ["A learned potential took the relaxation's first steps, and DFT finished it. No distortion of lower symmetry was looked for, except any that an order of spins or orbitals brings, so the crystal may be unstable against one.", "The hull is built from a list of measured and predicted phases of these elements, in the same method. Most of those were relaxed by a learned potential and then loosely by DFT, which in a few left the potential's cell as it was.", "In our tests the cohesive energies of 22 transition metals missed by 0.4 eV per atom on average, and a compound carries its elements' errors in proportion.", "The states at the Fermi level are averaged over about 0.1 eV.", "A label such as Ga1 counts that element's sites, in the structure's order.", "Our list of phases has no other structure of this formula, so none was compared.", "r²SCAN puts the magnetic metals Cr, Fe and Co too low in energy beside many of their compounds, so one that has been made can seem unstable, most of all where that element is among its competing phases. In our tests, the formation energies of CoSb, Co₂P, Zr₂Co, HfCo₂, FeGe, FeSi and Cr₃Si lay about 0.1 to 0.2 eV per atom above measured ones, but those of Pt's alloys with Cr or Fe (CrPt₃, FePt, FePt₃ and Fe₃Pt) lay about as far below.", "r²SCAN can give a metal moments that are too large, or that the real one lacks, and can choose the wrong order."], "values": {"formation_energy_eV_per_atom": -0.528, "energy_above_hull_meV_per_atom": 18, "cohesive_energy_eV_per_atom": 4.73, "band_gap_eV": 0.0, "states_at_fermi_level_per_eV_per_atom": 0.32, "unenhanced_sommerfeld_coefficient_mJ_per_K2_per_mol_of_atoms": 0.75, "density_g_per_cm3": 10.57, "volume_Å3_per_atom": 13.26, "magnetic_order": "ferromagnetic", "kind_of_order_is_decided_in_this_method": true, "net_moment_μB_per_formula_unit": 3.31, "dimensions_of_bonding": 3, "is_polar": false, "nearest_neighbours_Å": {"Co–Rh": 2.58, "Rh–Ga": 2.58, "Rh–Zn": 2.59}, "neighbours": {"Co": "8 Rh at 2.58 Å and 6 Ga (2 at 2.97 and 4 at 2.99 Å)", "Rh": "2 Co at 2.58 Å, 4 Ga (2 at 2.58 and 2 at 2.59 Å), 2 Zn at 2.59 Å and 6 Rh (1 at 2.94, 4 at 2.99 and 1 at 3.00 Å)", "Zn": "8 Rh at 2.59 Å and 6 Ga (2 at 2.97 and 4 at 2.99 Å)", "Ga1": "8 Rh at 2.59 Å, 2 Co at 2.97 Å and 4 Zn at 2.99 Å", "Ga2": "8 Rh at 2.58 Å, 2 Zn at 2.97 Å and 4 Co at 2.99 Å"}, "lowest_mixture_of_other_formulas": [{"formula": "Rh3ZnGa2", "space_group": "P-3m1", "share_of_atoms": 0.75, "formation_energy_eV_per_atom": -0.719, "structure_is_by_analogy": true}, {"formula": "Co7Rh6", "space_group": "R-3m", "share_of_atoms": 0.232, "formation_energy_eV_per_atom": -0.029, "structure_is_from": "our own calculations"}, {"formula": "Rh", "share_of_atoms": 0.018}], "energy_above_that_mixture_meV_per_atom": 18}, "structure": {"cell": {"a": 4.228, "c": 5.936}, "sites": [["Co", "1a", 0, 0, 0], ["Rh", "4i", 0, 0.5, 0.2477], ["Zn", "1d", 0.5, 0.5, 0.5], ["Ga", "1b", 0, 0, 0.5], ["Ga", "1c", 0.5, 0.5, 0]], "relaxed_in": "r²SCAN", "before_relaxation": {"source": "a calculated one from the Open Quantum Materials Database", "space_group": "P4/mmm", "cell": {"a": 4.254, "c": 6.02}, "sites": [["Co", "1a", 0, 0, 0], ["Rh", "4i", 0, 0.5, 0.2473], ["Zn", "1d", 0.5, 0.5, 0.5], ["Ga", "1b", 0, 0, 0.5], ["Ga", "1c", 0.5, 0.5, 0]]}}, "notes_on_the_results": {"notes": ["The formation energy is relative to ferromagnetic fcc Co (lower in r²SCAN than its usual form), fcc Rh, hcp Zn and α-Ga."]}, "run_times": {"relaxation_and_ground_state": ["The learned potential PET-OMat, first guess at the structure, which DFT may not use (8 atoms): 9 s on 4 vCPUs (AMD EPYC).", "r²SCAN single point, 9 runs: from 10 s (8 atoms, 400 k-points, light settings) to 61 s (16 atoms, 200 k-points, spin-polarised, light settings) on 4 vCPUs, summing to 4.6 min.", "r²SCAN single point, 6 runs (spin-polarised): from 12 s (8 atoms, 1,152 k-points) to 76 s (32 atoms, 288 k-points) on 16 vCPUs (AMD EPYC), summing to 2.5 min.", "r²SCAN relaxation, 3 runs (spin-polarised): from 11 s (8 atoms, 392 k-points, 6 steps) to 32 s (32 atoms, 98 k-points, 4 steps) on 16 vCPUs (AMD EPYC), summing to 66 s.", "r²SCAN single point with band energies (8 atoms, 1,152 k-points, bands at 207 k-points, spin-polarised): 20 s on 16 vCPUs (AMD EPYC).", "Together these used 82 vCPU-minutes."]}}